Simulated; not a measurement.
{"material": "P-6m2 MoC(10-10) on Fd-3m ZrW₂(111)", "family": "joints between two conductors", "design": {"substrate": "ZrW2", "film": "MoC", "fit": 1}, "method": "One abrupt interface between two stoichiometric slabs in vacuum, at 0 K, with the film strained to the substrate. Indices are on the axes of each space group's standard setting. Each crystal was relaxed beforehand in r²SCAN+rVV10 in VASP. The learned potential PET-MAD ranked its faces and endings, and with D3 chose the arrangement, and but for magnetic metals and some other magnets set the film's thinning and inner displacements and each slab's far face, which DFT holds as they are. r²SCAN+rVV10 in our DFT code (PAW, 480 eV, dipole correction) relaxed up to 6 Å on each side of the interface, and the same atoms of each slab alone, for up to three pairs of endings. The values are those of the pair with the highest work of separation less the cost of its two cuts, which is the potential's less what the bare slabs gain in DFT.", "check_against_measurements": {"summary": "The works were compared with published values for 30 pairs. The 6 pairs of solid elements, whose values rest on estimated surface energies, were 0.27 J/m² off (root mean square), but the 24 of a metal on a carbide, nitride or boride, mostly measured as liquid drops and then raised by 28% (the median by which the solid metals' calculated surface energies exceed their liquids' measured surface tensions), were 1.3 J/m² too high on average, and their differences hardly beat predicting none (1.15 against 1.26 J/m²). The work functions of 41 faces, nearly all of elements, were 0.31 eV off, and 0.11 eV too low on average. Works between other compounds, and the distance, are unchecked. About a fifth of the library was added after this comparison: most of its magnets, ordered alloys and semimetals, every crystal of over 24 atoms, and those with Pr, Nd or a noble gas.", "properties": {"work of separation": {"bar": "missed, with an error in a change of 1.18 J/m², against a bar of 0.45 and 1.44 for predicting no change", "least_change_taken_as_resolved": "1.45 J/m²"}, "contact potential": {"bar": "missed, with an error in a change of 0.41 eV, against a bar of 0.30 and 0.82 for predicting no change", "least_change_taken_as_resolved": "0.45 eV"}}}, "warnings": ["Nothing tests how far the two crystals would react in time, or whether this interface could be grown. Other faces, endings or oxygen contents can give very different values."], "substrate": {"formula": "ZrW2", "space_group": "Fd-3m", "lattice_lengths_A": [7.607, 7.607, 7.607], "face": "(111)", "cells_in_the_ending": 1, "outer_planes_before_relaxing": "W₃, Zr at 1.6 Å, W at 2.2 Å, Zr at 2.7 Å", "on_the_relaxed_bare_face": "each element's outermost atom lies at a depth of 0.0 Å for W and 1.5 Å for Zr", "bare_work_function_eV": 5.05}, "film": {"formula": "MoC", "space_group": "P-6m2", "lattice_lengths_A": [2.909, 2.909, 2.82], "face": "(10-10)", "cells_in_the_ending": 1, "outer_planes_before_relaxing": "C, Mo at 0.8 Å, C at 2.5 Å", "on_the_relaxed_bare_face": "each element's outermost atom lies at a depth of 0.0 Å for C and 0.7 Å for Mo", "note": "The lattice lengths are the unstrained crystal's, and the bare levels the strained film's.", "bare_work_function_eV": 5.66}, "fit": "10 cells of MoC(10-10) on 3 of ZrW₂(111), with [0001] along [10-1], in 75.2 Å² and 154 atoms; the film is strained by −3.9% and −4.6% in the plane and +2.2% along its normal", "values": {"work_of_separation_J_per_m2": 6.25, "shortest_distance_across_A": 1.98, "contact_potential_eV": 0.61}, "standard_errors": {}, "definitions": {"work_of_separation_J_per_m2": "The energy to part the interface into two relaxed slabs, with the film still strained.", "shortest_distance_across_A": "The shortest distance between an atom of the substrate and one of the film.", "contact_potential_eV": "The film's work function less the substrate's, on the bare faces that join."}, "search": ["the learned potential PET-MAD, with D3's dispersion, relaxed 30 placings of 3 pairs of endings, and has a work of separation of 6.46 J/m² for this one", "ZrW₂ ends, before relaxing and in one cell of its face, in W₃, Zr at 1.6 Å, W at 2.2 Å, Zr at 2.7 Å", "MoC ends, before relaxing and in one cell of its face, in C, Mo at 0.8 Å, C at 2.5 Å"], "other_endings": ["in the same DFT with ZrW₂ ending in Zr, W at 0.5 Å, Zr at 1.1 Å, W₃ at 2.7 Å, which ranks 0.56 J/m² behind: contact potential +2.11 eV and work of separation 5.66 J/m², with a bare work function of 3.55 eV for ZrW₂ and C–W nearest across (its joined cell's furthest atom, of Zr, moved 0.43 Å)"], "bonding": "shortest distance across 1.98 Å (C–W, the film's atom first); contacts within 1.17 times their covalent radii and 0.7 Å of both atoms' shortest: C–W 23.9 per nm² at 1.98–2.49 Å, Mo–W 4.0 per nm² at 2.60–2.79 Å", "structure": {"cell_A": [[5.379, 0.0, 0.0], [-2.689, 13.975, 0.0], [0.0, 0.0, 38.4]], "symbols": "Zr W Zr W W W Zr W Zr W W W Zr W Zr W W W Zr W Zr W W W Zr W Zr W W W Zr W Zr W W W Zr W Zr W W W Zr W Zr W W W Zr W Zr W W W Mo C Mo C Mo C Mo C Mo C Mo C Mo C Mo C Mo C Mo C Mo C Mo C Mo C Mo C Mo C Mo C Mo C Mo C Mo C Mo C Mo C Mo C Mo C Mo C Mo C Mo C Mo C Mo C Mo C Mo C Mo C Mo C Mo C Mo C Mo C Mo C Mo C Mo C Mo C Mo C Mo C Mo C Mo C Mo C Mo C Mo C Mo C Mo C Mo C Mo C", "substrate_atoms": 54, "positions_from_the_learned_potential_A": [[2.7, 1.56, 7.12], [0.01, 0.0, 7.61], [0.01, 3.11, 8.1], [4.04, 0.78, 9.69], [1.35, 0.78, 9.69], [2.7, 3.1, 9.69], [0.0, 3.1, 11.35], [2.69, 1.55, 11.89], [5.38, 0.0, 12.45], [1.35, 2.32, 14.08], [4.03, 2.32, 14.08], [-0.0, 4.66, 14.08], [2.69, 13.97, 15.75], [-0.0, 3.11, 16.2], [2.69, 1.58, 16.83], [4.0, 3.9, 18.42], [1.36, 3.9, 18.43], [0.0, 1.56, 18.42], [0.01, 6.22, 7.12], [2.7, 4.66, 7.61], [2.7, 7.76, 8.1], [1.35, 5.44, 9.69], [4.04, 5.44, 9.69], [0.01, 7.76, 9.69], [2.69, 7.76, 11.35], [0.0, 6.21, 11.89], [2.69, 4.66, 12.45], [-1.34, 7.0, 14.09], [1.34, 7.0, 14.09], [2.69, 9.34, 14.12], [2.69, 4.67, 15.68], [2.69, 7.77, 16.25], [-0.0, 6.19, 16.83], [1.29, 8.44, 18.47], [-1.29, 8.44, 18.47], [2.69, 6.21, 18.42], [2.7, 10.87, 7.12], [0.01, 9.32, 7.61], [0.01, 12.42, 8.1], [-1.34, 10.1, 9.69], [1.35, 10.09, 9.69], [2.7, 12.42, 9.69], [0.0, 12.42, 11.35], [2.69, 10.87, 11.89], [-0.0, 9.32, 12.45], [1.35, 11.65, 14.14], [-1.34, 11.64, 14.14], [0.0, 13.96, 14.11], [-0.0, 9.33, 15.8], [-0.0, 12.4, 16.34], [2.69, 10.87, 16.97], [-1.33, 13.32, 18.48], [1.33, 13.33, 18.48], [0.0, 10.86, 18.65], [2.69, 13.69, 31.28], [4.03, 1.11, 30.48], [-0.0, 1.12, 28.78], [4.03, 2.51, 27.9], [2.69, 13.69, 26.21], [4.03, 1.12, 25.33], [-0.0, 1.11, 23.63], [4.03, 2.48, 22.74], [-0.0, 2.46, 21.05], [4.03, 1.04, 20.07], [2.69, 10.9, 31.28], [1.34, 12.29, 30.48], [2.69, 12.3, 28.78], [1.34, 13.69, 27.9], [2.69, 10.9, 26.21], [1.34, 12.3, 25.33], [2.69, 12.3, 23.65], [1.35, 13.69, 22.77], [2.69, 13.65, 21.05], [1.28, 12.21, 20.23], [2.69, 8.1, 31.28], [1.34, 9.5, 30.48], [2.69, 9.5, 28.78], [1.34, 10.9, 27.9], [2.69, 8.1, 26.21], [1.34, 9.5, 25.33], [2.69, 9.49, 23.65], [1.37, 10.89, 22.84], [2.69, 10.89, 21.08], [1.29, 9.57, 20.23], [2.69, 5.31, 31.28], [1.34, 6.7, 30.48], [2.69, 6.71, 28.78], [1.34, 8.1, 27.9], [2.69, 5.31, 26.21], [1.34, 6.71, 25.33], [2.69, 6.71, 23.63], [1.35, 8.1, 22.77], [2.69, 8.14, 21.05], [1.34, 6.77, 20.08], [2.69, 2.51, 31.28], [1.34, 3.91, 30.48], [2.69, 3.91, 28.78], [1.34, 5.31, 27.9], [2.69, 2.51, 26.21], [1.34, 3.91, 25.33], [2.69, 3.91, 23.61], [1.34, 5.33, 22.74], [2.69, 5.35, 21.05], [1.34, 3.9, 20.42], [0.0, 13.69, 31.28], [1.34, 1.11, 30.48], [2.69, 1.12, 28.78], [1.34, 2.51, 27.9], [-0.0, 13.69, 26.21], [1.34, 1.12, 25.33], [2.69, 1.1, 23.63], [1.35, 2.48, 22.74], [2.69, 2.46, 21.02], [1.34, 1.04, 20.07], [0.0, 10.9, 31.28], [-1.35, 12.29, 30.48], [-0.0, 12.3, 28.78], [-1.35, 13.69, 27.9], [-0.0, 10.9, 26.21], [-1.35, 12.3, 25.33], [0.0, 12.3, 23.66], [-1.35, 13.69, 22.77], [-0.0, 13.69, 21.06], [-1.29, 12.21, 20.23], [0.0, 8.1, 31.28], [-1.35, 9.5, 30.48], [-0.0, 9.5, 28.78], [-1.35, 10.9, 27.9], [-0.0, 8.1, 26.21], [-1.35, 9.5, 25.33], [-0.0, 9.48, 23.66], [-1.37, 10.89, 22.84], [-0.0, 10.89, 21.25], [-1.29, 9.58, 20.22], [0.0, 5.31, 31.28], [4.03, 6.7, 30.48], [-0.0, 6.71, 28.78], [-1.35, 8.1, 27.9], [-0.0, 5.31, 26.21], [4.03, 6.71, 25.33], [-0.0, 6.71, 23.63], [-1.35, 8.1, 22.77], [-0.0, 8.1, 21.06], [4.03, 6.77, 20.08], [0.0, 2.51, 31.28], [4.03, 3.91, 30.48], [-0.0, 3.91, 28.78], [4.03, 5.31, 27.9], [-0.0, 2.51, 26.21], [4.03, 3.91, 25.33], [-0.0, 3.91, 23.61], [4.04, 5.33, 22.74], [-0.0, 5.35, 21.02], [4.04, 3.9, 20.42]], "relaxed_positions_A": [[2.7, 1.56, 7.12], [0.01, 0.0, 7.61], [0.01, 3.11, 8.1], [4.04, 0.78, 9.69], [1.35, 0.78, 9.69], [2.7, 3.1, 9.69], [0.0, 3.1, 11.35], [2.69, 1.55, 11.89], [5.38, 0.0, 12.45], [1.35, 2.33, 14.08], [4.03, 2.33, 14.08], [-0.0, 4.67, 14.08], [2.69, 13.97, 15.72], [-0.0, 3.1, 16.24], [2.69, 1.57, 16.79], [4.02, 3.91, 18.47], [1.36, 3.91, 18.47], [-0.0, 1.54, 18.47], [0.01, 6.22, 7.12], [2.7, 4.66, 7.61], [2.7, 7.76, 8.1], [1.35, 5.44, 9.69], [4.04, 5.44, 9.69], [0.01, 7.76, 9.69], [2.69, 7.76, 11.35], [0.0, 6.21, 11.89], [2.69, 4.66, 12.45], [-1.34, 7.0, 14.09], [1.34, 7.0, 14.09], [2.69, 9.33, 14.11], [2.69, 4.66, 15.71], [2.69, 7.76, 16.25], [-0.0, 6.19, 16.8], [1.29, 8.48, 18.48], [-1.29, 8.48, 18.48], [2.69, 6.24, 18.45], [2.7, 10.87, 7.12], [0.01, 9.32, 7.61], [0.01, 12.42, 8.1], [-1.34, 10.1, 9.69], [1.35, 10.09, 9.69], [2.7, 12.42, 9.69], [0.0, 12.42, 11.35], [2.69, 10.87, 11.89], [0.0, 9.32, 12.45], [1.35, 11.64, 14.12], [-1.34, 11.64, 14.12], [0.0, 13.97, 14.1], [-0.0, 9.33, 15.78], [-0.0, 12.42, 16.33], [2.69, 10.87, 16.92], [-1.33, 13.3, 18.49], [1.33, 13.3, 18.49], [-0.0, 10.84, 18.65], [2.69, 13.68, 31.32], [4.03, 1.1, 30.52], [-0.0, 1.1, 28.83], [4.03, 2.5, 27.94], [2.69, 13.68, 26.25], [4.03, 1.1, 25.37], [-0.0, 1.1, 23.67], [4.03, 2.49, 22.78], [0.0, 2.45, 21.1], [4.04, 1.04, 20.09], [2.69, 10.88, 31.32], [1.34, 12.28, 30.52], [2.69, 12.28, 28.83], [1.34, 13.68, 27.94], [2.69, 10.89, 26.25], [1.34, 12.28, 25.37], [2.69, 12.29, 23.69], [1.35, 13.68, 22.8], [2.69, 13.64, 21.1], [1.3, 12.22, 20.26], [2.69, 8.09, 31.32], [1.34, 9.49, 30.52], [2.69, 9.49, 28.83], [1.34, 10.89, 27.94], [2.69, 8.09, 26.25], [1.34, 9.49, 25.37], [2.69, 9.48, 23.69], [1.37, 10.89, 22.85], [2.69, 10.89, 21.12], [1.3, 9.55, 20.26], [2.69, 5.29, 31.32], [1.34, 6.69, 30.52], [2.69, 6.69, 28.83], [1.34, 8.09, 27.94], [2.69, 5.3, 26.25], [1.34, 6.69, 25.37], [2.69, 6.69, 23.67], [1.35, 8.09, 22.79], [2.69, 8.12, 21.08], [1.35, 6.76, 20.07], [2.69, 2.5, 31.32], [1.34, 3.9, 30.52], [2.69, 3.9, 28.83], [1.34, 5.3, 27.94], [2.69, 2.5, 26.25], [1.34, 3.9, 25.37], [2.69, 3.89, 23.66], [1.34, 5.31, 22.77], [2.69, 5.35, 21.09], [1.34, 3.89, 20.45], [0.0, 13.68, 31.32], [1.34, 1.1, 30.52], [2.69, 1.1, 28.83], [1.34, 2.5, 27.94], [-0.0, 13.68, 26.25], [1.34, 1.1, 25.37], [2.69, 1.1, 23.67], [1.35, 2.49, 22.78], [2.69, 2.47, 21.07], [1.34, 1.04, 20.09], [0.0, 10.88, 31.32], [-1.35, 12.28, 30.52], [-0.0, 12.28, 28.83], [-1.35, 13.68, 27.94], [-0.0, 10.89, 26.25], [-1.34, 12.28, 25.37], [0.0, 12.29, 23.7], [-1.35, 13.68, 22.8], [-0.0, 13.68, 21.08], [-1.3, 12.22, 20.26], [0.0, 8.09, 31.32], [-1.35, 9.49, 30.52], [-0.0, 9.49, 28.83], [-1.35, 10.89, 27.94], [-0.0, 8.09, 26.25], [-1.34, 9.49, 25.37], [0.0, 9.48, 23.69], [-1.37, 10.89, 22.85], [0.0, 10.89, 21.25], [-1.3, 9.55, 20.26], [0.0, 5.29, 31.32], [4.03, 6.69, 30.52], [-0.0, 6.69, 28.83], [-1.35, 8.09, 27.94], [-0.0, 5.3, 26.25], [4.03, 6.69, 25.37], [-0.0, 6.7, 23.67], [-1.35, 8.09, 22.79], [-0.0, 8.08, 21.08], [4.03, 6.76, 20.08], [0.0, 2.5, 31.32], [4.03, 3.9, 30.52], [-0.0, 3.9, 28.83], [4.03, 5.3, 27.94], [-0.0, 2.5, 26.25], [4.03, 3.9, 25.37], [0.0, 3.9, 23.66], [4.04, 5.31, 22.77], [-0.0, 5.32, 21.06], [4.04, 3.89, 20.45]], "largest_force_eV_per_A": 0.039}, "run_times": ["structure search with the learned potential PET-MAD and D3 (154 atoms): 167 s on 16 vCPUs (Intel Xeon).", "r²SCAN+rVV10 relaxation of a slab in our DFT code, 5 runs (54 to 154 atoms): 61 to 717 s each on 16 vCPUs (AMD EPYC).", "r²SCAN+rVV10 single point of a slab in our DFT code, 5 runs (54 to 154 atoms): 47 to 275 s each on 16 vCPUs (AMD EPYC, Intel Xeon)."]}